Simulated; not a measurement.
{"formula": "Cs6AmS4", "space_group": "P6_3mc", "property": "band gap", "method": {"name": "HSE06, without phonons or spin–orbit coupling", "program": "our DFT code", "known_error": "We have no test on such magnets, and in our tests on four magnetic dioxides of actinides HSE06 missed the measured gap by 0.3 eV on average."}, "notes": ["With americium this gap may depend on the code: in our one test, of its diiodide, VASP's was 0.4 eV narrower than our DFT code's.", "Spin–orbit coupling, which is left out, splits the 5f bands of americium, and may change this gap markedly.", "HSE06 with spin–orbit coupling isn't set up here for magnets.", "The remaining notes are on the crystal's structure and ground state.", "Nearly all the compounds of Am from which the hull is built are copies of like elements' compounds, so a missing competing phase is likelier than usual.", "A partly filled 5f shell has several states in r²SCAN, and a calculation can end in one that is up to 0.1 eV per atom above the lowest, with another gap and another ranking of the magnetic orders. In our tests against measurement, r²SCAN bound trivalent americium too weakly, by about 0.8 eV for each Am atom, and tetravalent by 0.4. So it can make americium divalent where it really isn't.", "The ground state's moments on americium are the spins alone, without the orbital moments that spin–orbit coupling brings. In trivalent americium, the usual kind, the orbital moment cancels the spin, so americium may really have no moment.", "r²SCAN puts the filled 5f levels of americium too high and the empty ones too low, so the real gap may be much wider than r²SCAN's.", "r²SCAN+rVV10 can choose the wrong magnetic order, or give one to a crystal that really has none."], "caution": "The crystal's structure or ground state is in some doubt; see the notes after the results.", "values": {"band_gap_eV": 1.17, "gap_type": "indirect, but nearly direct", "valence_top_at": "K", "conduction_bottom_at": "Γ", "least_direct_gap_eV": 1.19, "least_direct_gap_at": "Γ", "band_gap_with_spin_orbit_eV": null}, "structure": {"cell": {"a": 11.035, "c": 8.295}, "sites": [["Cs", "6c", 0.1449, 0.8551, 0], ["Cs", "6c", 0.4702, 0.5298, 0.3084], ["Am", "2b", "1/3", "2/3", 0.6957], ["S", "2b", "1/3", "2/3", 0.0284], ["S", "6c", 0.1938, 0.8062, 0.5967]], "relaxed_in": "r²SCAN+rVV10", "starting_structure": "a guess, made by putting other elements into another crystal's structure, with its cell estimated from like compounds, by learned potentials and a fit to DFT's volumes"}, "ground_state": {"method": "r²SCAN+rVV10", "program": "our DFT code", "energy_above_hull_meV_per_atom": 22, "band_gap_eV": 0.14, "band_gap_with_spin_orbit_eV": 0.0, "magnetic_order": "antiferromagnetic", "kind_of_order_is_decided_in_this_method": false}, "notes_on_the_results": {"notes": ["The remaining notes are on the crystal's structure and ground state.", "The magnetic order is undecided, since the lowest states are too close to rank with confidence. The spins lie 7.6 Å or more apart and hardly couple, so they would be paramagnetic at all but the lowest temperatures."]}, "run_times": {"this_property": ["Our DFT code, HSE06 single point with band energies (22 atoms, 12 k-points, bands at 4 k-points, spin-polarised): 7.3 min on 32 vCPUs (Intel Xeon).", "Our DFT code, PBEsol+U single point (22 atoms, 2×2×2 k-mesh, spin-polarised): 47 s on 4 vCPUs (Intel Xeon).", "Our DFT code, HSE06 single point (22 atoms, 12 k-points, spin-polarised): 2.9 min on 32 vCPUs (Intel Xeon).", "Together these used 5.5 vCPU-hours."]}}